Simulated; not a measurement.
{"formula": "Cu2ZnSnSe2S2", "space_group": "Fmm2", "property": "effective masses", "method": {"name": "r²SCAN without spin–orbit coupling or phonons, as the bare bands' conductivity masses, averaged over each edge's carriers at 300 K", "program": "The DFT code and BoltzTraP2 26.3.1"}, "notes": ["A carrier's mass is the harmonic mean over directions.", "The distance to the next band is the least at one k-point, among the states within 0.1 eV of the edge.", "A density-of-states mass gives the effective density of states at 300 K, and can lie under the conductivity mass where a band isn't parabolic.", "The remaining notes are on the crystal's structure and ground state.", "The ground state's two gaps alone don't show whether spin–orbit coupling has inverted the bands.", "r²SCAN puts Cu's and Ag's filled d levels too high, so such a compound's gap is typically 0.6 to 1.1 eV too narrow, and can close."], "caution": "Some of these results are doubtful; see the notes after them.", "structure": {"cell": {"a": 7.793, "b": 7.878, "c": 11.154}, "sites": [["Cu", "8b", 0.25, 0.25, 0], ["Zn", "4a", 0, 0, 0.2286], ["Sn", "4a", 0, 0, 0.735], ["Se", "8c", 0, 0.2388, 0.3707], ["S", "8d", 0.2447, 0, 0.1038]], "relaxed_in": "r²SCAN", "starting_structure": "a calculated one from the Materials Project"}, "values": {"electron_mass_mₑ": 0.089, "electron_masses_by_direction_mₑ": {"along a": 0.08, "along b": 0.088, "along c": 0.1}, "electron_density_of_states_mass_mₑ": 0.073, "effective_density_of_conduction_states_at_300_K_per_cm3": 5e+17, "conduction_bottom_at": "Γ", "distance_to_the_next_conduction_band_eV": 1.71, "hole_mass_mₑ": 0.56, "hole_masses_by_direction_mₑ": {"along a": 0.26, "along c": 0.94, "along b": 2.3}, "hole_density_of_states_mass_mₑ": 1.0, "effective_density_of_valence_states_at_300_K_per_cm3": 2.5e+19, "valence_top_at": "Γ", "distance_to_the_next_valence_band_eV": 0.0}, "ground_state": {"method": "r²SCAN", "program": "dft", "energy_above_hull_meV_per_atom": 21, "magnetic_order": "none"}, "notes_on_the_results": {"notes": ["The gap of these bands, 0.14 eV, is well under HSE06's with spin–orbit coupling, 0.81, so a light band's mass is probably too light."], "on_the_method": {"known_error": "These bands' gap is far from HSE06's, which our tests don't cover, and a light band's mass can then be off by a factor of two or more."}}, "run_times": {"this_property": ["r²SCAN single point with band energies, 2 runs (8 atoms, 128 k-points): 18 s (bands at 1 k-point) and 27 s (bands at 62 k-points) on 4 vCPUs (AMD EPYC).", "r²SCAN single point with band energies, 5 runs (8 atoms, 128 k-points): from 16 s (bands at 244 k-points) to 25 s (bands at 320 k-points) on 16 vCPUs (AMD EPYC), summing to 99 s.", "BoltzTraP2, band interpolation and Boltzmann transport (8 atoms, 4 bands, 784 irreducible k-points): 28 s on 4 vCPUs (AMD EPYC).", "Together these used 31 vCPU-minutes."]}}